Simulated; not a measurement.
{"formula": "Ba2TiS4", "space_group": "P2_1/m", "property": "point defect", "of": {"defect": "Ta on Ti's site"}, "method": {"name": "r²SCAN+rVV10 supercell at one k-point, searched from several starting structures in PBEsol, corrected for its size, and set against HSE06's band edges", "program": "VASP 6.6.1, with our DFT code for the band edges and the permittivity, and pydefect 0.10.1 for the correction"}, "notes": ["Charges from +1 to −1 were calculated, in a supercell of 56 atoms whose images lie 11.5 Å apart. There, at one mean-value k-point, away from Γ, VASP relaxed ten defect structures with PBEsol, and then, with r²SCAN+rVV10, the best at each charge that the defect held. A relaxation stops, often at its first step in the second functional, once it is predicted to gain under 4 meV more in the first or 8 meV in the second, and that gain is counted. One that runs out of steps may have up to 50 meV left. The size correction (after Kumagai and Oba) uses a static permittivity of 9.8 to 15.8 by axis.", "Spin–orbit coupling is left out, though it is strong in the 5d shell of Ta, so any level or spin that involves that shell is less sure.", "The remaining notes are on the crystal's structure and ground state.", "The gap in r²SCAN+rVV10 is typically 20 to 30% too narrow, by our tests."], "caution": "Some of these results are doubtful; see the notes after them.", "structure": {"cell": {"a": 6.809, "b": 6.763, "c": 8.972, "beta": 109.54}, "sites": [["Ba", "2e", 0.2054, 0.25, 0.0388], ["Ba", "2e", 0.299, 0.25, 0.5794], ["Ti", "2e", 0.791, 0.25, 0.2116], ["S", "2e", 0.5777, 0.25, 0.3582], ["S", "2e", 0.63, 0.25, 0.9462], ["S", "4f", -0.0097, 0.0059, 0.7241]], "relaxed_in": "r²SCAN+rVV10", "starting_structure": "a calculated one from the Alexandria database"}, "values": {"host_band_gap_eV": 3.3, "stable_charges": [1, 0], "further_charges_may_be_stable": true, "transition_levels": [{"charges": "+1/0", "above_valence_band_eV": 2.69, "below_conduction_band_eV": 0.61, "kind": "electron localised at the defect"}], "formation_energy_with_fermi_level_at_valence_band_top_eV": {"+1": -1.46, "0": 1.23}, "formation_energy_with_fermi_level_in_mid_gap_eV": 0.19, "growth_for_these_energies": {"favours_the_defect": "most", "chemical_potentials_from_elements_at_0_K_eV": {"Ta": -1.29, "Ti": -2.06}, "in_equilibrium_with": ["solid Ba₃TiS₅ from the Materials Project", "solid Ba₂TiTaS₆ from our own calculations"]}, "unpaired_electrons": {"+1": 0, "0": 1}, "capture_of_a_carrier": {"charge_before": 0, "captures": "hole", "zero_phonon_line_eV": 2.69, "relaxation_energy_eV": 0.44, "mean_phonon_energy_meV": 31, "huang_rhys_factor": 14.2, "classical_barrier_to_nonradiative_capture_eV": 2.85, "emission_peak_if_radiative_eV": 2.25, "emission_width_at_300_K_eV": 0.38}}, "ground_state": {"method": "r²SCAN+rVV10", "program": "our DFT code", "energy_above_hull_meV_per_atom": 0, "magnetic_order": "none"}, "notes_on_the_results": {"notes": ["Aligned by the mean electrostatic potential, HSE06's valence-band top lies 0.35 eV below r²SCAN+rVV10's, and its conduction-band bottom 0.33 eV above r²SCAN+rVV10's, whose gap is 2.62 eV with the supercell's settings. Unless it is said below, a deep level stays put while those edges move, so its depth changes by that edge's shift.", "At the level (+1/0) the electron is localised on a single Ta (one with 4 S neighbours). Its energy is taken from the orbital that it fills, in the distorted cell with that orbital empty, since r²SCAN would spread it out, and moves with the conduction-band bottom from r²SCAN to HSE06. It isn't known whether the defect can turn negative, since no starting structure put a second electron into the first one's distortion.", "At a charge of +1, it has 4 S at 2.26 Å, where Ti had 4 S at 2.23 to 2.26 Å. At a charge of 0 the defect has the localised electron. 61% of its orbital is on one Ta. The Ta's 4 bonds to S, of 2.26 Å, lengthen by 0.04 Å.", "At a charge of 0 the defect can capture a hole from the valence-band top, which frees 2.69 eV. The atoms then move, by 3.2 amu^½ Å in mass-weighted distance, and give 0.44 eV to phonons, so the emission peaks at 2.25 eV. Of that relaxation, 0.19 eV is the correction for the cell's size, mostly for the ions' polarisation beyond it. The motion and its forces are only those within the cell. By the forces that set off that motion, the phonons' mean energy is 31 meV, and so the Huang–Rhys factor is 14. That makes the band 0.28 eV wide at half its height in the cold, and 0.38 eV at 300 K. The two states' parabolas cross 2.9 eV up, which is the classical barrier to capture without light. Any error in HSE06's gap passes into these energies. Stiff modes rule the phonons' mean energy, so the Huang–Rhys factor is a lower bound. This isn't the light of a transition within Ta's own d or f shells, which wasn't calculated. The hole is taken from its band's edge, though by this method it first traps itself in this crystal, by perhaps 0.19 eV, which would lower the zero-phonon line by as much. In our tests in GaN, this method's emission peaks were 0.15 to 0.9 eV too low.", "Where Ta has a partly filled d or f shell, its levels are less sure, since r²SCAN misplaces such a shell. At a charge of −1 the extra electrons spread widely from each of the search's usual starting structures that settled in PBEsol, whose conduction band lies too low. So four distorted starting structures were relaxed again at a k-point where that band lies 0.10 eV higher. None gave a settled structure with those electrons localised in the gap. A DX centre isn't ruled out.", "By this method an electron also traps itself in the perfect crystal, by 0.19 eV, so no more than the rest of its depth binds it to the defect.", "With the Fermi level less than 1.46 eV above the valence-band top its energy is below zero, so it would form until it had pushed the Fermi level back.", "Only the nearest neighbours are listed, so longer bonds may be left out. HSE06 often makes so wide a gap too narrow, by a few tenths of an eV or, in the widest, by over 2 eV, so levels may lie further from one edge or both than is given, and one just inside the true gap may be missed. The edges' error also passes into the formation energies of charged states, and of those with a shallow or localised carrier.", "Another form of this crystal is 3 meV per atom lower, so this one may be unstable to a distortion that this supercell can't hold."], "on_the_method": {"known_error": "Twenty donors' levels were 0.15 eV from measured ones on average, but the seven deeper than 0.1 eV were 0.4 off and the worst 1.4; formation energies were 0.5 eV off for Schottky and Frenkel pairs, nearly all in halides, and a like calculation of neutral oxygen vacancies was 0.8 eV off."}}, "run_times": {"this_property": ["Our DFT code, r²SCAN single point, 2 runs (14 atoms): 12 s (24 k-points) and 25 s (96 k-points) on 4 vCPUs (AMD EPYC).", "Our DFT code, r²SCAN single point with band energies, 3 runs (14 atoms, 24 k-points): from 9 s (bands at 50 k-points) to 17 s (bands at 86 k-points) on 16 vCPUs (AMD EPYC), summing to 36 s.", "Our DFT code, r²SCAN single point with band energies (14 atoms, 24 k-points, bands at 10 k-points): 15 s on 4 vCPUs (AMD EPYC).", "Our DFT code, HSE06 single point with band energies (14 atoms, 24 k-points, bands at 3 k-points): 2.7 min on 16 vCPUs (AMD EPYC).", "Our DFT code, r²SCAN single point with band energies (14 atoms, 72 k-points, bands at 4 k-points): 21 s on 4 vCPUs (Intel Xeon).", "Our DFT code, r²SCAN DFPT Γ-point phonons, permittivity and Born charges with their ground state (14 atoms, 40 k-points, further k-points of its own for the field's response): 42 s on 16 vCPUs (AMD EPYC).", "pydefect, finite-size charge corrections, 18 runs: 2 to 5 s each on 4 vCPUs, summing to 45 s.", "Its runs, timed or not, include those on the perfect crystal, and any on an element, but not those behind its hull of competing phases."]}}